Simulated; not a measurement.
{"formula": "TiNbIrPt", "space_group": "Pmmm", "property": "orbital make-up of the electronic states", "method": {"name": "r²SCAN, with Löwdin's projections of the states", "program": "our DFT code", "known_error": "In our tests on 61 crystals, our DFT code and VASP agreed within 0.05 eV on a centre and 1 point on a share nine times in ten, but another choice of orbitals often changes a share by 10 to 60% of itself, and typically moves a centre by 0.1 eV, or by 0.3 for an early metal's d and 0.7 for a metal's p."}, "notes": ["Our DFT code projects the states on free atoms' orbitals, made orthogonal by Löwdin's method, and our own script averages over energy, so counts and shares are approximate.", "A shell's centre is the mean energy of the middle 80% of its filled states, over all its element's atoms, and its marks are the means around their 10% and 90% points. Its count includes its share of the bonds, so a formally empty shell has one too.", "Energies are from the Fermi level, and states are counted down to −12 eV, or −17 for Ti 3d and Nb 4d. A shell may have gaps between its marks, so its centre is a mean and needn't be a level. Weight in a distant band can pull a mark far out, and the centre too.", "Densities of states are of both spins, and are converged to about 5%, except beside narrow peaks and in dips. Those at the Fermi level are averaged over about 0.1 eV, so beside a steep edge they take in its tail.", "The rest of the states lies in shells that aren't named, such as most elements' outer s, or in no orbital, as between the atoms. Most metals' empty p shells aren't projected on, so their neighbours' counts and shares take in part of that weight.", "These states are calculated without spin–orbit coupling, which would split Ir 5d and Pt 5d."], "structure": {"cell": {"a": 3.873, "b": 3.949, "c": 4.062}, "sites": [["Ti", "1a", 0, 0, 0], ["Nb", "1g", 0, 0.5, 0.5], ["Ir", "1d", 0.5, 0, 0.5], ["Pt", "1f", 0.5, 0.5, 0]], "relaxed_in": "r²SCAN", "starting_structure": "a calculated one from the Alexandria database"}, "values": {"filled_shells": {"Ti 3d": {"electrons_per_atom": 2.8, "centre_eV": -2.0, "lower_mark_eV": -5.3, "upper_mark_eV": -0.2}, "Nb 4d": {"electrons_per_atom": 4.3, "centre_eV": -2.75, "lower_mark_eV": -5.7, "upper_mark_eV": -0.4}, "Ir 5d": {"electrons_per_atom": 7.9, "centre_eV": -3.28, "lower_mark_eV": -5.4, "upper_mark_eV": -1.4}, "Pt 5d": {"electrons_per_atom": 8.8, "centre_eV": -4.23, "lower_mark_eV": -5.7, "upper_mark_eV": -2.0}}, "states_at_the_fermi_level_per_eV_per_atom": 0.9, "mean_states_per_eV_per_atom_in_ranges_from_the_fermi_level": {"−1.5 to 0 eV": 0.85, "−0.3 to 0 eV": 0.91, "0 to 0.3 eV": 0.85, "0 to 1.5 eV": 0.71}, "shares_at_the_fermi_level_percent": {"Ti 3d": 38, "Nb 4d": 32, "Ir 5d": 11, "Pt 5d": 7, "the rest": 12}, "states_at_the_fermi_level_per_eV_per_atom_of_its_element": {"Ti 3d": 1.38, "Nb 4d": 1.16, "Ir 5d": 0.41, "Pt 5d": 0.25}}, "ground_state": {"method": "r²SCAN", "program": "our DFT code", "energy_above_hull_meV_per_atom": 84, "magnetic_order": "none"}, "notes_on_the_results": {"notes": ["Within 1.5 eV of the Fermi level the density of states, per eV and atom and averaged over about 0.1 eV, is highest (1.24) at the upper end of that range. Within 1.5 eV of the Fermi level it is lowest (0.51) at +0.65 eV."]}, "run_times": {"this_property": ["Our DFT code, r²SCAN single point with density of states (4 atoms, 9×9×9 k-mesh, 4,624-point k-mesh for the density of states): 47 s on 4 vCPUs (Intel Xeon)."]}}